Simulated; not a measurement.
{"formula": "PtCu5", "space_group": "Cm", "property": "Bader charges", "method": {"name": "r²SCAN, with Bader's analysis of the density", "program": "our DFT code", "known_error": "In our tests on over 100 crystals, our DFT code's and VASP's mean charges of an element differed by 0.01 e in the median, and by about 0.3 e at most, in perchlorates, where our DFT code's match a calculation with all the electrons."}, "notes": ["Sites are numbered by element in the order of the structure's list, and are given only where an element's atoms differ by 0.05 e or more.", "A Bader charge is not an oxidation state: in a salt it's usually smaller, and in an alloy it also counts how the atoms share the space.", "Our own script averages the atoms' charges, and gives any maximum of the density on a bond between two like atoms of a non-metal or metalloid to those atoms.", "Electrons between the atoms, as in an electride, count as an atom's unless the density has a maximum there.", "The values leave out spin–orbit coupling."], "caution": "The crystal's structure or ground state is in some doubt; see the notes after the results.", "values": {"mean_charges_e": {"Pt": -0.59, "Cu": 0.12}, "charges_of_unlike_sites_e": {"Cu1": 0.08, "Cu2": 0.11, "Cu3": 0.12, "Cu4": 0.11, "Cu5": 0.17}, "mean_basin_volumes_Å3": {"Pt": 17.1, "Cu": 11.3}}, "structure": {"cell": {"a": 9.464, "b": 2.696, "c": 6.01, "beta": 106.81}, "sites": [["Pt", "2a", 0, 0, 0], ["Cu", "2a", 0.0434, 0, 0.5851], ["Cu", "2a", 0.329, 0, 0.6553], ["Cu", "2a", 0.3723, 0, 0.2606], ["Cu", "2a", 0.6677, 0, 0.3409], ["Cu", "2a", 0.7135, 0, 0.9147]], "relaxed_in": "r²SCAN", "starting_structure": "a calculated one from the Alexandria database"}, "ground_state": {"method": "r²SCAN", "program": "our DFT code", "energy_above_hull_meV_per_atom": 44, "magnetic_order": "none"}, "notes_on_the_results": {"notes": ["The remaining notes are on the crystal's structure and ground state.", "Another structure of this formula, one from Alexandria in space group Cmmm, lies 35 meV per atom below the crystal."]}, "run_times": {"this_property": ["Our DFT code, r²SCAN single point with Bader charges (6 atoms, 1,152 k-points): 1.7 min on 4 vCPUs (Intel Xeon)."]}}